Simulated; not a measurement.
{"formula": "W3Mo", "space_group": "Immm", "property": "optical response and colour of a metal", "method": {"name": "r²SCAN", "program": "dft", "known_error": "In our tests on 21 metals, its reflectance near 633 nm missed the measured one by 4 percentage points in the median, but by 19 to 28 in copper, TiN and AuAl₂, and in an earlier test by 38 in VN."}, "notes": ["The spectrum is that of independent particles, without local fields or spin–orbit coupling. The free electrons' damping isn't calculated, but taken as 0.1 eV. The transitions between bands are smeared by 0.1 eV, and their lifetimes, which would smooth peaks and dips, are left out.", "A reflectance is a flat surface's at normal incidence, and the colour is that of its mirror reflection in daylight. They and ε are means over polarisations. The film is free-standing and has that mean ε, and the sunlight is AM1.5G. The sphere is far smaller than the wavelength, and a value for a range is a mean over photon energy.", "The lowest plasmon is taken as the first energy at which ε₁ rises through zero with an ε₂ under 2, or under 5 if that zero is sharp. The strongest peak of energy loss can lie far higher. Over 8 eV ε₁ often grazes zero, so the plasmon can be many eV wide, and another zero could have counted. Its energy hasn't been tested against measurement."], "values": {"unscreened_plasma_energy_of_free_electrons_eV": 7.49, "polarisation_of_plasmon_and_onset": "none, as they are those of the mean ε", "lowest_plasmon_eV": 10.52, "interband_onset_eV": null, "reflectance_percent": {"450 nm": 52, "550 nm": 57, "633 nm": 55, "650 nm": 55}, "permittivity_at_633_nm": {"ε1": 5.9, "ε2": 27}, "interband_ε2": {"0.5 eV": 21, "0.75 eV": 27, "1 eV": 20, "1.25 eV": 18, "1.5 eV": 19, "2 eV": 26, "3 eV": 23, "5 eV": 23}, "colour_CIELAB": {"L*": 80, "a*": -2, "b*": 3, "C*": 3}, "sunlight_absorbed_by_an_opaque_piece_percent": 37, "daylight_through_a_10_nm_film_percent": 16, "width_of_hyperbolic_range_eV": 0.0, "absorption_of_a_small_sphere_in_water_um2_per_um3": {"400 to 700 nm": 10, "700 to 1350 nm": 5.3}, "mean_interband_ε2_from_800_to_2500_nm": 21}, "structure": {"cell": {"a": 3.164, "b": 4.476, "c": 8.95}, "sites": [["W", "2a", 0, 0, 0], ["W", "4j", 0.5, 0, 0.2501], ["Mo", "2c", 0.5, 0.5, 0]], "relaxed_in": "r²SCAN", "starting_structure": "a calculated one from the Alexandria database"}, "ground_state": {"method": "r²SCAN", "program": "dft", "energy_above_hull_meV_per_atom": 2, "magnetic_order": "none"}, "notes_on_the_results": {"notes": ["The free electrons' plasma energy is 7.49 eV (7.4 along a, 7.5 along b and 7.6 along c). The mean ε₁ first rises through zero at 1.48 eV, but with an ε₂ of 21 that is too damped to count as a plasmon. The lowest zero that is sharp, or has little loss, is the plasmon at 10.52 eV.", "Up to 8 eV, the mean ε₂ of the transitions between bands has local peaks of 27 at 2.1 eV and 27 at 5.4 eV. It is already over 1 at 0.3 eV, the lowest energy that is looked at, so no onset is given. A clear window, in which it stays under 1 just above the plasmon, is looked for only where the plasmon lies under 5 eV.", "The absorption of a small sphere of it in water has no strong, clear peak between 0.5 and 5 eV, but rises to 22 μm² per μm³ by 5 eV. The sphere's plasmon needs ε₁ near −3.5 and a small ε₂.", "From 5.11 eV to 5.20 eV, ε₁ is negative for one polarisation and positive for another. But to count as hyperbolic it has to be larger in size than ε₂ in both, and no such range is 0.05 eV wide. Within that stretch it comes nearest at 5.17 eV, where ε is −0.62 + 24i along a, 0.23 + 26i along b and 0.59 + 26i along c."]}, "run_times": {"this_property": ["r²SCAN single point with independent-particle optics (4 atoms, 960 k-points, 40 empty bands): 4.5 min on 4 vCPUs (AMD EPYC)."]}}